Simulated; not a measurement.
{"formula": "Gd3CI3", "space_group": "P2_1/m", "property": "surface energy and band edges", "of": {"face": "(1 0 -1)", "termination": "2 I, with Gd at 2.24 Å beneath it as cut"}, "method": {"name": "r²SCAN+rVV10 on a slab, with HSE06 for the band edges that are marked so", "program": "dft", "known_error": "Magnets with a gap are untested, and on ten faces of other crystals ionisation energies were on average 0.8 eV too low in r²SCAN and 0.4 eV off in HSE06, and up to 1.7 and 1.1 too low."}, "notes": ["The slab was started in the crystal's magnetic order, and no other was tried at the face.", "The moments are sizes, for each element's outermost atoms, however deep those lie. Each is within a sphere whose radius is about 0.4 of its atom's shortest bond, so a change in that bond at the face changes the value by that alone.", "The cut isn't flat, but goes round some atoms.", "The cut breaks 10.6 Gd–I (3.39 to 3.57 Å) bonds per nm², for the two new faces together.", "The slab's atoms weren't shaken in DFT, so any distortion that orders the orbitals at the face may have been missed. In our tests with a U on six faces whose ions have a choice of orbitals, shaking lowered two surface energies, by 12 and 23%.", "The slab is bare and stoichiometric. A learned potential (PET-OMat, with Tb for Gd) chose its cut and starting positions, from which r²SCAN+rVV10 relaxed it, with its middle held. A reconstruction may have been missed.", "The values leave out spin–orbit coupling.", "The remaining notes are on the crystal's structure and ground state.", "r²SCAN+rVV10 can choose the wrong magnetic order, or give one to a crystal that really has none."], "caution": "The crystal's structure or ground state is in some doubt; see the notes after the results.", "values": {"surface_energy_J_per_m2": 0.34, "ionisation_energy_eV": 3.63, "electron_affinity_eV": 3.43, "ionisation_energy_hse06_eV": 3.57, "electron_affinity_hse06_eV": 3.33, "gap_at_face_eV": 0.2, "tensile_surface_stress_averaged_over_directions_N_per_m": -0.1, "outer_atoms_move_out_from_slab_middle_A": {"I": -0.05}, "moment_within_spheres_of_topmost_atoms_μB": {"Gd": 7.02}, "their_moment_within_spheres_in_the_crystal_μB": {"Gd": 7.04}}, "structure": {"cell": {"a": 8.653, "b": 3.926, "c": 11.819, "beta": 92.12}, "sites": [["Gd", "2e", 0.0837, 0.25, 0.4009], ["Gd", "2e", 0.1138, 0.25, 0.8206], ["Gd", "2e", 0.7034, 0.25, 0.3826], ["C", "2e", 0.1173, 0.25, 0.6173], ["I", "2e", 0.1481, 0.25, 0.1225], ["I", "2e", 0.6157, 0.25, 0.6345], ["I", "2e", 0.6173, 0.25, 0.1238]], "relaxed_in": "r²SCAN+rVV10", "starting_structure": "a calculated one from the Materials Project", "slab": {"atoms": 42, "thickness_A": 21.3, "surface_cell": {"a": 3.93, "b": 14.39, "gamma": 90.0}}}, "ground_state": {"method": "r²SCAN+rVV10", "program": "dft", "energy_above_hull_meV_per_atom": 0, "magnetic_order": "antiferromagnetic"}, "notes_on_the_results": {"notes": ["The remaining notes are on the crystal's structure and ground state.", "Learned potentials relaxed some other structures of this formula and put them higher, and DFT didn't calculate them, so one may still be lower.", "In r²SCAN+rVV10, a gap as narrow as this crystal's is often half the real one, or less."]}, "run_times": {"this_property": ["The learned potential PET-OMat, first guess at the structure, which DFT may not use (14 atoms): 9 s on 4 vCPUs (Intel Xeon).", "The learned potential PET-OMat, screening and relaxations of candidate slabs, 3 runs (at most 96 atoms): from 59 s (1 face) to 4.3 min (13 faces) on 16 vCPUs (AMD EPYC), summing to 6.8 min.", "r²SCAN+rVV10 relaxation in a fixed cell, 6 runs (spin-polarised, cell with vacuum): from 38 s (28 atoms, 18 k-points, 5 steps) to 6.8 min (42 atoms, 12 k-points, 6 steps) on 16 vCPUs, summing to 22 min.", "r²SCAN+rVV10 single point, 11 runs (spin-polarised): from 16 s (14 atoms, 80 k-points) to 4.9 min (42 atoms, 24 k-points, cell with vacuum) on 16 vCPUs, summing to 17 min.", "r²SCAN+rVV10 single point (14 atoms, 10 k-points, spin-polarised, cell with vacuum): 56 s on 4 vCPUs (Intel Xeon).", "r²SCAN+rVV10 single point with band energies, 4 runs (spin-polarised): from 18 s (14 atoms, 48 k-points, bands at 1 k-point) to 8.3 min (42 atoms, 24 k-points, bands at 21 k-points, cell with vacuum) on 16 vCPUs (Intel Xeon), summing to 17 min.", "r²SCAN+rVV10 single point with band energies (14 atoms, 24 k-points, bands at 1 k-point, spin-polarised): 59 s on 4 vCPUs (Intel Xeon).", "HSE06 single point with band energies, 7 runs (14 atoms, 24 k-points, spin-polarised): from 82 s (bands at 8 k-points) to 4.6 min (bands at 21 k-points) on 16 vCPUs, summing to 26 min.", "PBEsol+U single point, 2 runs (14 atoms, 6 k-points, spin-polarised): 15 to 16 s each on 4 vCPUs (AMD EPYC).", "PBEsol+U search for the lowest filling of the orbitals (14 atoms, 6 k-points, spin-polarised, light settings): 75 s on 4 vCPUs (AMD EPYC).", "HSE06 single point, 3 runs (10 k-points, spin-polarised, cell with vacuum): from 3.5 min (14 atoms) to 17 min (28 atoms) on 16 vCPUs (Intel Xeon), summing to 35 min.", "Together these used 33 vCPU-hours.", "These runs were for 3 cuts of its faces together."]}}